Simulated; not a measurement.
{"material": "amorphous Y₀.₉Al₀.₁O₁.₅ on InGaAs₂", "family": "amorphous insulators on silicon, germanium and other cubic channels", "design": {"channel": "InGaAs2", "host": "Y", "guest": "Al", "share": 0.1, "nitrogen": 0}, "what": "one cell of amorphous Y₀.₉Al₀.₁O₁.₅", "formula": "Al4Y36O60", "method": "Quenched from the melt with the learned potential PET-MAD, which also gave the vibrations, and relaxed with its cell in r²SCAN (our DFT code). The gap with vibrations is from one snapshot, so its difference from the gap at rest is noisy. A gap is at Γ. It passes over one filled level for every 20 anions, and up to as many empty ones that are spread over fewer than ten atoms. The optical permittivity is from r²SCAN in VASP.", "check_against_measurements": {"summary": "This method failed its check, against internal photoemission from one group on 12 channels and photoemission from seven groups on silicon. Between channels, a change in the insulator's conduction edge over the channel's valence edge was 0.68 eV off (root mean square), where 0.5 was allowed and predicting no change gives 0.70. A change of insulator was 0.69 eV off for electrons, against 0.64, and 0.87 for holes, against 0.92. Without silica, both were about twice as far off as predicting no change. Against internal photoemission, the conduction edges of insulators other than silica lay 0.5 eV too low on silicon, on average, and 0.5 eV too high on germanium. Barriers for holes were 0.7 eV too high on average, and Al₂O₃'s and HfO₂'s on silicon 0.9 to 2.3 eV too high. Nine of the alloy channels weren't compared, SiGe among them. The channel's gap, which the barrier for electrons subtracts, is unchecked, as are the density, the permittivity and the bonds.", "properties": {}}, "caveats": ["By our own rule, a cell is partly crystallised if its cations' strongest Bragg peak is over half a perfect crystal's. Glassy ones have 0.15 to 0.4 of it, and some lie between.", "The hybrid's gaps of these glasses can miss those of real films by about 2 eV either way. Silica's is 9.9 eV against a measured 8.9 (Afanas'ev and Stesmans, 2000)."], "quench_ps": 14.1, "partly_crystallised": false, "density_g_cm3": 4.923, "optical_permittivity_zz": 3.773, "gap_ev": {"r2scan": 4.588, "hse06": 5.551, "dielectric_dependent_pbe0": 6.423, "dielectric_dependent_pbe0_with_vibrations": 6.22}, "cations": {"Al": {"anions_around": 4.0, "median_bond_angstrom": 1.764}, "Y": {"anions_around": 6.361, "median_bond_angstrom": 2.291}}, "largest_force_left_ev_angstrom": 0.038, "structure_from_learned_potential": {"lattice_angstrom": [[11.32, 0.0, 0.0], [0.0, 11.32, 0.0], [0.0, 0.0, 11.32]], "sites_fractional": [["O", 0.154, 0.4981, 0.4164], ["Y", 0.1254, 0.3006, 0.3482], ["Y", 0.0947, 0.2198, 0.9811], ["O", 0.9963, 0.1045, 0.1118], ["Y", 0.5694, 0.9596, 0.4988], ["O", 0.9315, 0.3394, 0.3308], ["Y", 0.8013, 0.2231, 0.8615], ["Y", 0.8336, 0.1894, 0.4514], ["O", 0.72, 0.2316, 0.0396], ["Y", 0.3243, 0.4451, 0.5415], ["Y", 0.2278, 0.5467, 0.2303], ["O", 0.6201, 0.5456, 0.9654], ["O", 0.2716, 0.9147, 0.1354], ["O", 0.0242, 0.8545, 0.1369], ["O", 0.0292, 0.6719, 0.5447], ["Y", 0.9448, 0.5207, 0.9879], ["O", 0.1481, 0.343, 0.1453], ["O", 0.8555, 0.7085, 0.023], ["Y", 0.5916, 0.2367, 0.6298], ["O", 0.5676, 0.9622, 0.2948], ["O", 0.272, 0.1242, 0.9941], ["Y", 0.3996, 0.8516, 0.27], ["O", 0.66, 0.7869, 0.4459], ["O", 0.2514, 0.1438, 0.2912], ["O", 0.7739, 0.0188, 0.8583], ["O", 0.7619, 0.9504, 0.1211], ["O", 0.4027, 0.6099, 0.8357], ["O", 0.1715, 0.3108, 0.8291], ["O", 0.0225, 0.1252, 0.3875], ["Y", 0.2284, 0.7588, 0.4904], ["Y", 0.8112, 0.4481, 0.646], ["Y", 0.1197, 0.0078, 0.2325], ["O", 0.3708, 0.9136, 0.4568], ["O", 0.784, 0.5735, 0.4981], ["O", 0.2076, 0.8066, 0.6832], ["O", 0.5772, 0.7877, 0.8862], ["Y", 0.9155, 0.9552, 0.9974], ["O", 0.1841, 0.5328, 0.6642], ["Y", 0.165, 0.9703, 0.7815], ["Y", 0.337, 0.272, 0.1472], ["O", 0.8565, 0.7057, 0.2875], ["O", 0.6416, 0.5962, 0.6976], ["O", 0.2103, 0.2752, 0.5225], ["Y", 0.2546, 0.4883, 0.8542], ["Al", 0.9409, 0.7237, 0.1573], ["O", 0.885, 0.5628, 0.8012], ["Y", 0.3042, 0.1005, 0.4943], ["Y", 0.8623, 0.0046, 0.6827], ["Y", 0.5541, 0.3215, 0.3646], ["O", 0.0565, 0.0322, 0.6211], ["Y", 0.3617, 0.2206, 0.8316], ["Y", 0.0811, 0.2392, 0.6716], ["O", 0.1263, 0.9078, 0.403], ["Y", 0.538, 0.4702, 0.8043], ["O", 0.0484, 0.8446, 0.8836], ["O", 0.5223, 0.2586, 0.1831], ["Y", 0.8531, 0.7553, 0.4988], ["Y", 0.6271, 0.0906, 0.1548], ["O", 0.989, 0.4028, 0.5853], ["O", 0.0155, 0.0886, 0.8584], ["O", 0.4922, 0.0139, 0.0268], ["O", 0.8228, 0.4484, 0.1303], ["Y", 0.7423, 0.6954, 0.8385], ["Y", 0.6914, 0.8182, 0.2418], ["O", 0.1085, 0.6031, 0.9033], ["O", 0.5399, 0.1597, 0.7986], ["Al", 0.0257, 0.9964, 0.4748], ["O", 0.3927, 0.374, 0.7168], ["Y", 0.8222, 0.4999, 0.3208], ["Y", 0.0374, 0.6988, 0.7484], ["Y", 0.6338, 0.4034, 0.0964], ["Al", 0.3424, 0.985, 0.0149], ["Y", 0.877, 0.2582, 0.1603], ["Y", 0.4004, 0.7696, 0.7297], ["O", 0.3016, 0.6257, 0.0668], ["O", 0.052, 0.6152, 0.1436], ["O", 0.3123, 0.8819, 0.9005], ["O", 0.7193, 0.3286, 0.5045], ["Y", 0.5821, 0.6114, 0.512], ["O", 0.9354, 0.3241, 0.9593], ["O", 0.2726, 0.1085, 0.6961], ["Y", 0.5827, 0.9792, 0.8503], ["O", 0.2858, 0.705, 0.3171], ["O", 0.737, 0.191, 0.2878], ["O", 0.7026, 0.0805, 0.5815], ["O", 0.3959, 0.6593, 0.5615], ["Al", 0.0776, 0.5222, 0.5487], ["O", 0.8549, 0.7986, 0.6999], ["O", 0.5111, 0.4312, 0.518], ["O", 0.6909, 0.3519, 0.7671], ["O", 0.8796, 0.9502, 0.4839], ["Y", 0.1657, 0.7565, 0.0218], ["O", 0.398, 0.3685, 0.9688], ["O", 0.344, 0.3943, 0.304], ["Y", 0.4817, 0.6756, 0.0106], ["O", 0.5317, 0.7412, 0.1829], ["O", 0.4829, 0.1609, 0.4844], ["O", 0.6363, 0.4752, 0.2824], ["O", 0.5205, 0.9091, 0.6795], ["O", 0.8847, 0.2077, 0.6768]]}, "structure_after_r2scan": {"lattice_angstrom": [[11.466, -0.083, -0.104], [-0.083, 11.238, -0.035], [-0.104, -0.035, 11.176]], "sites_fractional": [["O", 0.16, 0.5007, 0.4144], ["Y", 0.1229, 0.2997, 0.3511], ["Y", 0.0945, 0.2192, 0.9833], ["O", 0.9953, 0.1047, 0.114], ["Y", 0.5693, 0.959, 0.4987], ["O", 0.932, 0.341, 0.328], ["Y", 0.7967, 0.2257, 0.8618], ["Y", 0.8361, 0.1885, 0.451], ["O", 0.7136, 0.2324, 0.0379], ["Y", 0.325, 0.4482, 0.5458], ["Y", 0.2313, 0.5401, 0.2251], ["O", 0.6145, 0.5437, 0.9592], ["O", 0.2703, 0.9145, 0.1346], ["O", 0.0242, 0.8538, 0.1403], ["O", 0.0264, 0.6692, 0.5391], ["Y", 0.9438, 0.5197, 0.9865], ["O", 0.1542, 0.3446, 0.1498], ["O", 0.8585, 0.7089, 0.0216], ["Y", 0.597, 0.2327, 0.63], ["O", 0.5687, 0.9607, 0.2942], ["O", 0.2672, 0.1193, 0.9914], ["Y", 0.4005, 0.8512, 0.268], ["O", 0.6617, 0.7878, 0.445], ["O", 0.2507, 0.1435, 0.2957], ["O", 0.7737, 0.0216, 0.8583], ["O", 0.7595, 0.9499, 0.1179], ["O", 0.4048, 0.613, 0.8282], ["O", 0.1708, 0.3118, 0.8336], ["O", 0.0223, 0.1267, 0.3884], ["Y", 0.2222, 0.7537, 0.4819], ["Y", 0.8174, 0.4441, 0.6424], ["Y", 0.12, 0.0069, 0.2333], ["O", 0.3714, 0.9108, 0.4556], ["O", 0.7828, 0.5735, 0.4985], ["O", 0.2057, 0.8087, 0.6766], ["O", 0.5871, 0.7907, 0.8917], ["Y", 0.9157, 0.9526, 0.9977], ["O", 0.1831, 0.5365, 0.6637], ["Y", 0.1657, 0.9703, 0.7837], ["Y", 0.3385, 0.2678, 0.1543], ["O", 0.8546, 0.705, 0.2873], ["O", 0.6424, 0.6101, 0.6913], ["O", 0.2123, 0.275, 0.5251], ["Y", 0.2599, 0.4898, 0.867], ["Al", 0.9417, 0.7218, 0.1598], ["O", 0.8852, 0.5622, 0.7986], ["Y", 0.3044, 0.0974, 0.4974], ["Y", 0.8664, 0.0072, 0.686], ["Y", 0.5493, 0.3252, 0.3699], ["O", 0.0564, 0.0369, 0.6238], ["Y", 0.3638, 0.2225, 0.8368], ["Y", 0.0832, 0.2417, 0.6725], ["O", 0.1263, 0.9106, 0.407], ["Y", 0.5403, 0.4787, 0.7846], ["O", 0.0533, 0.8418, 0.8864], ["O", 0.5227, 0.2561, 0.1878], ["Y", 0.8526, 0.7563, 0.5002], ["Y", 0.6263, 0.0901, 0.1554], ["O", 0.9915, 0.4, 0.5758], ["O", 0.0145, 0.0849, 0.8587], ["O", 0.4875, 0.0152, 0.0274], ["O", 0.8155, 0.4489, 0.1286], ["Y", 0.7462, 0.6993, 0.8377], ["Y", 0.6903, 0.817, 0.2397], ["O", 0.1068, 0.5997, 0.9041], ["O", 0.541, 0.1644, 0.8015], ["Al", 0.0256, 0.9981, 0.4763], ["O", 0.382, 0.38, 0.727], ["Y", 0.82, 0.499, 0.3207], ["Y", 0.0409, 0.6955, 0.7475], ["Y", 0.6274, 0.403, 0.094], ["Al", 0.3401, 0.9828, 0.013], ["Y", 0.873, 0.257, 0.1586], ["Y", 0.395, 0.7716, 0.7207], ["O", 0.3008, 0.6165, 0.0556], ["O", 0.0512, 0.6136, 0.1451], ["O", 0.314, 0.8771, 0.8977], ["O", 0.7195, 0.3268, 0.5], ["Y", 0.5844, 0.611, 0.5041], ["O", 0.9344, 0.3211, 0.9641], ["O", 0.2751, 0.1077, 0.6992], ["Y", 0.5835, 0.9809, 0.8534], ["O", 0.2764, 0.7097, 0.3035], ["O", 0.7412, 0.1863, 0.286], ["O", 0.705, 0.0788, 0.5828], ["O", 0.395, 0.6557, 0.5516], ["Al", 0.0798, 0.5218, 0.5447], ["O", 0.8607, 0.8016, 0.7012], ["O", 0.5156, 0.4277, 0.5395], ["O", 0.6925, 0.3569, 0.7642], ["O", 0.8807, 0.9531, 0.4839], ["Y", 0.1647, 0.7534, 0.0267], ["O", 0.3908, 0.3653, 0.9838], ["O", 0.3545, 0.3961, 0.3122], ["Y", 0.4826, 0.676, 0.0045], ["O", 0.5289, 0.7379, 0.1834], ["O", 0.4826, 0.1584, 0.4856], ["O", 0.6329, 0.4785, 0.2869], ["O", 0.5183, 0.912, 0.6808], ["O", 0.8851, 0.2145, 0.6788]]}, "run_times": ["r²SCAN and HSE06 on the channel's crystal in our DFT code (8 atoms): 279 s on 16 vCPUs (AMD EPYC).", "melt, quench and vibrations of the glass with PET-MAD, 6 runs (100 atoms): 1,407 to 1,757 s each on 4 vCPUs (AMD EPYC).", "r²SCAN relaxation of the glass in our DFT code, 6 runs (100 atoms): 154 to 314 s each on 16 vCPUs (AMD EPYC).", "levels of the glass in our DFT code, once with HSE06 and twice with dielectric-dependent PBE0, 6 runs (100 atoms): 286 to 358 s each on 16 vCPUs (AMD EPYC, Intel Xeon).", "melt and quench of the insulator on the channel with PET-MAD, 10 runs (240 atoms): 413 to 1,044 s each on 16 vCPUs (Intel Xeon).", "r²SCAN relaxation of the stack in our DFT code, 10 runs (240 atoms): 258 to 469 s each on 16 vCPUs (AMD EPYC, Intel Xeon)."]}